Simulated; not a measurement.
{"formula": "Na3PmAc2Te6", "space_group": "C2/m", "property": "relaxed structure and formation energy", "method": {"name": "r²SCAN+rVV10", "program": "our DFT code", "known_error": "On compounds with a large volume per atom in our tests, it missed measured formation enthalpies by 0.06 eV per atom and volumes by 1.7% on average."}, "notes": ["A learned potential took the relaxation's first steps, and DFT finished it. No distortion of lower symmetry was looked for, except any that an order of spins or orbitals brings, so the crystal may be unstable against one.", "The values with spin–orbit coupling rest on a further run, with no atom moved. All the others leave it out. In our tests on six compounds, our DFT code and VASP differed by 0.01 eV per atom on average in the coupling's effect on the formation energy.", "The hull is built from a list of measured and predicted phases of these elements, in the same method. Most of those were relaxed by a learned potential and then loosely by DFT, which in a few left the potential's cell as it was.", "The density takes Pm's mass number as 145.", "A label such as Na1 counts that element's sites, in the structure's order.", "The formation energy is relative to bcc Na, double hcp Pm, fcc Ac and trigonal Te.", "Our list of phases has no other structure of this formula, so none was compared.", "Pm is calculated as trivalent, with its 4f electrons held in the core, so their moment and levels are left out. Its PAW file is pslibrary's, regenerated with an added f projector that was set by agreement with VASP.", "Holding 4f in the core leaves false steps in formation energy from one lanthanide to the next. The energy above the hull mostly cancels these steps. A frozen 4f shell overstates the lanthanides' contraction. In our r²SCAN tests against measured cells, insulators' volumes were typically 2% too large with Pr or Nd and 1 to 2% too small with Dy to Tm, against 0.5% too large with Y, La or Lu.", "Promethium and actinium have no stable isotopes, so this crystal is radioactive.", "The gap in r²SCAN+rVV10 is typically 20 to 30% too narrow, by our tests.", "With spin–orbit coupling a gap in r²SCAN+rVV10 is usually too narrow, so it needn't be nearer the real one than the gap without.", "Its values with spin–orbit coupling are our DFT code's without it, plus the changes that VASP finds in r²SCAN, since our DFT code can't add it with our PAW files that hold 4f electrons in the core."], "values": {"formation_energy_eV_per_atom": -1.62, "energy_above_hull_meV_per_atom": 7, "band_gap_eV": 1.76, "gap_is_direct": false, "least_direct_gap_eV": 1.88, "density_g_per_cm3": 5.66, "volume_Å3_per_atom": 35.05, "magnetic_order_without_4f_moments": "none", "formation_energy_with_spin_orbit_eV_per_atom": -1.601, "band_gap_with_spin_orbit_eV": 1.51, "least_direct_gap_with_spin_orbit_eV": 1.66, "dimensions_of_bonding": 3, "is_polar": false, "nearest_neighbours_Å": {"Pm–Te": 3.18, "Na–Te": 3.23, "Ac–Te": 3.29}, "neighbours": {"Na1": "6 Te (2 at 3.25 and 4 at 3.35 Å) [NaTe₆ octahedron]", "Na2": "6 Te (3 at 3.23, 2 at 3.25 and 1 at 3.35 Å) [NaTe₆ octahedron]", "Pm": "6 Te (2 at 3.18 and 4 at 3.20 Å) [PmTe₆ octahedron, angles 86 to 94°]", "Ac": "6 Te at 3.29 to 3.33 Å [AcTe₆ octahedron]", "Te1": "1 Pm at 3.18 Å, 3 Na (2 at 3.23 and 1 at 3.35 Å) and 2 Ac at 3.30 Å", "Te2": "3 Na at 3.25 Å and 3 Ac (2 at 3.32 and 1 at 3.33 Å)", "Te3": "2 Pm at 3.20 Å, 3 Na (1 at 3.23 and 2 at 3.35 Å) and 1 Ac at 3.29 Å"}, "lowest_mixture_of_other_formulas": [{"formula": "NaAcTe2", "space_group": "R-3m", "share_of_atoms": 0.667, "formation_energy_eV_per_atom": -1.651, "structure_is_by_analogy": true}, {"formula": "NaPmTe2", "space_group": "R-3m", "share_of_atoms": 0.333, "formation_energy_eV_per_atom": -1.58, "structure_is_by_analogy": true}], "energy_above_that_mixture_meV_per_atom": 7}, "structure": {"cell": {"a": 20.059, "b": 4.662, "c": 9.195, "beta": 101.95}, "sites": [["Na", "2a", 0, 0, 0], ["Na", "4i", 0.3328, 0, 0.6666], ["Pm", "2c", 0, 0, 0.5], ["Ac", "4i", 0.3351, 0, 0.1708], ["Te", "4i", 0.162, 0, 0.5738], ["Te", "4i", 0.1655, 0, 0.0861], ["Te", "4i", 0.4974, 0, 0.7365]], "relaxed_in": "r²SCAN+rVV10", "before_relaxation": {"source": "a calculated one from the Alexandria database", "space_group": "C2/m", "cell": {"a": 20.307, "b": 4.696, "c": 9.314, "beta": 102.43}, "sites": [["Na", "2a", 0, 0, 0], ["Na", "4i", 0.3333, 0, 0.6677], ["Pm", "2c", 0, 0, 0.5], ["Ac", "4i", 0.335, 0, 0.1714], ["Te", "4i", 0.1612, 0, 0.5758], ["Te", "4i", 0.1663, 0, 0.083], ["Te", "4i", 0.4985, 0, 0.7345]]}}, "notes_on_the_results": {"notes": ["Through its 6 Te, Na1 shares edges with 6 Na, 2 Pm and 4 Ac, and corners with 4 Pm and 2 Ac. Through its 6 Te, Na2 shares edges with 6 Na, 2 Pm and 4 Ac, and corners with 1 Pm and 5 Ac. Through its 6 Te, Pm shares edges with 6 Na, 2 Pm and 4 Ac, and corners with 6 Na. Through its 6 Te, Ac shares edges with 6 Na, 2 Pm and 4 Ac, and corners with 6 Na.", "No moments survive from a start with parallel spins.", "The band gap is indirect, from a point near k = (0, 0.06, 0) to the zone-boundary point k = (1, 0, 0). The least direct gap lies at a point near k = (0.42, 0, 0.06). Here k is in the reciprocal axes of the conventional cell.", "In VASP's r²SCAN, the gap with spin–orbit coupling is 1.55 eV, against 1.79 eV without it. Its band edges weren't searched for again with spin–orbit coupling, so its gap with that may be too wide."]}, "run_times": {"relaxation_and_ground_state": ["The learned potential PET-OMat, first guess at the structure, which DFT may not use (12 atoms): 9 s on 4 vCPUs (AMD EPYC).", "Our DFT code, r²SCAN+rVV10 single point (12 atoms, 25 k-points, spin-polarised): 2.4 min on 4 vCPUs (Intel Xeon).", "Our DFT code, r²SCAN+rVV10 relaxation, 2 runs (12 atoms): 43 s (96 k-points, 2 steps) and 1.9 min (25 k-points, 7 steps) on 16 vCPUs (Intel Xeon).", "Our DFT code, r²SCAN+rVV10 single point with band energies, 3 runs (12 atoms, 25 k-points): from 19 s (bands at 25 k-points) to 31 s (bands at 33 k-points) on 16 vCPUs (Intel Xeon), summing to 72 s.", "Our DFT code, r²SCAN+rVV10 single point with band energies (12 atoms, 25 k-points, bands at 10 k-points): 54 s on 4 vCPUs (Intel Xeon)."]}}